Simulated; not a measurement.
{"formula": "YIrGe2", "space_group": "Immm", "property": "vacancy", "of": {"defect": "Ge vacancy", "site": ["Ge", "4i", 0, 0, 0.4224], "charge": 0}, "method": {"name": "r²SCAN supercell, relaxed in a fixed cell", "program": "dft", "known_error": "In 25 pure metals the vacancy's energy was 0.3 eV from the measured one on average and up to 1.1 eV off; no alloy or metallic compound was checked, and of magnetic compounds only two oxides, whose O vacancies were 0.3 and 0.9 eV too high."}, "notes": ["It is in a supercell of 48 atoms that repeats every 9.4 Å.", "In the compound the chemical potential of Ge is at most its element's, and wherever it is lower, the vacancy costs less by as much.", "An element's sites are numbered in the order in which the structure lists them.", "The values leave out spin–orbit coupling."], "structure": {"cell": {"a": 4.267, "b": 8.836, "c": 16.075}, "sites": [["Y", "4g", 0, 0.2396, 0], ["Y", "4i", 0, 0, 0.2058], ["Ir", "8l", 0, 0.2485, 0.3546], ["Ge", "4i", 0, 0, 0.4224], ["Ge", "4j", 0.5, 0, 0.0767], ["Ge", "8l", 0, 0.346, 0.201]], "relaxed_in": "r²SCAN", "starting_structure": "a calculated one from the Materials Project"}, "values": {"formation_energy_with_its_atom_put_in_its_element_eV": 2.37, "the_same_with_no_atom_moved_eV": 2.65, "element_as": "Ge (space group Fd-3m)", "change_of_net_moment_muB": 0.0}, "ground_state": {"method": "r²SCAN", "program": "dft", "energy_above_hull_meV_per_atom": 0, "magnetic_order": "none"}, "notes_on_the_results": {"notes": ["Of the sites that DFT relaxed, the cheapest is Ge1.", "Relaxing moves the nearest atoms: 2 Ir by 0.16 Å outwards; 1 Ge by 0.10 Å inwards.", "A learned potential (PET-OMat) gave DFT its first guesses. It also pushed the atoms around this vacancy to look for other minima, and the lowest that it reached in that way led DFT to the same energy as another starting structure. Also relaxed: Ge3, 0.08 eV higher (its largest move is Ge's 0.23 Å); Ge2, 0.77 eV higher (its largest move is Ge's 0.25 Å). Part of that comparison is only on the relaxation's coarser k-points."]}, "run_times": {"this_property": ["The learned potential PET-OMat, relaxations of a supercell with a vacancy (47 atoms, 3 defect positions): 56 s on 16 vCPUs (AMD EPYC).", "r²SCAN relaxation in a fixed cell, 5 runs (3×3×3 k-mesh): from 75 s (47 atoms, 5 steps) to 1.8 min (47 atoms, 7 steps) on 16 vCPUs (AMD EPYC), summing to 7.3 min.", "r²SCAN single point, 14 runs: from 41 s (47 atoms, 3×3×3 k-mesh) to 3.5 min (47 atoms, 160 k-points) on 16 vCPUs (AMD EPYC), summing to 24 min.", "r²SCAN single point (16 atoms, 81 k-points): 28 s on 4 vCPUs (AMD EPYC).", "Together these used 8.5 vCPU-hours.", "Its runs, timed or not, include those on the perfect crystal, but not any shared ones behind its element's energy."]}}